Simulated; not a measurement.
{"formula": "C11H8BrN3O3", "space_group": "P2_1", "property": "effective masses", "method": {"name": "r²SCAN+rVV10 without spin–orbit coupling or phonons, as the bare bands' conductivity masses, averaged over each edge's carriers at 300 K", "program": "The DFT code and BoltzTraP2 26.3.1"}, "notes": ["A carrier's mass is the harmonic mean over directions.", "The distance to the next band is the least at one k-point, among the states within 0.1 eV of the edge.", "A density-of-states mass gives the effective density of states at 300 K, and can lie under the conductivity mass where a band isn't parabolic.", "Values are capped at 50 mₑ. A heavier mass is only rough, and the interpolation's noise can make it far too light.", "Coordinates of k are in the reciprocal axes of the conventional cell.", "The remaining notes are on the crystal's structure and ground state.", "In a crystal of molecules, the gap in r²SCAN+rVV10 was typically 35 to 45% narrower than by G₀W₀ in our tests."], "caution": "Some of these results are doubtful; see the notes after them.", "structure": {"cell": {"a": 9.348, "b": 5.039, "c": 12.644, "beta": 110.97}, "sites": [["C", "2a", 0.0422, 0.0037, 0.1791], ["C", "2a", 0.0461, 0.6774, 0.317], ["C", "2a", 0.0887, 0.2831, 0.6793], ["C", "2a", 0.0925, 0.6115, 0.8167], ["C", "2a", 0.114, 0.7883, 0.2454], ["C", "2a", 0.1594, 0.5, 0.7453], ["C", "2a", 0.2176, 0.0087, 0.0831], ["C", "2a", 0.2636, 0.6853, 0.2436], ["C", "2a", 0.2934, 0.7898, 0.1423], ["C", "2a", 0.3978, 0.7437, 0.357], ["C", "2a", 0.4152, 0.6847, 0.1162], ["H", "2a", 0.1, 0.5097, 0.3702], ["H", "2a", 0.1434, 0.7823, 0.8685], ["H", "2a", 0.1845, 0.2927, 0.9644], ["H", "2a", 0.2645, 0.5812, 0.7412], ["H", "2a", 0.2604, 0.4682, 0.242], ["H", "2a", 0.3405, 0.0917, 0.9793], ["H", "2a", 0.3681, 0.6746, 0.4278], ["H", "2a", 0.5032, 0.6552, 0.3557], ["O", "2a", 0.0999, 0.1243, 0.1043], ["O", "2a", 0.3428, 0.1582, 0.4124], ["O", "2a", 0.4922, 0.637, 0.6718], ["N", "2a", 0.2452, 0.1286, 0.9986], ["N", "2a", 0.4211, 0.0329, 0.3692], ["N", "2a", 0.4835, 0.0939, 0.9043], ["Br", "2a", 0.1752, 0.1354, 0.5782]], "relaxed_in": "r²SCAN+rVV10", "starting_structure": "a measured one from the Crystallography Open Database"}, "values": {"electron_mass_mₑ": "over 50", "electron_masses_by_direction_mₑ": {"along b": 34, "along a": "over 50", "normal to the ab plane": "over 50"}, "electron_density_of_states_mass_mₑ": 25, "effective_density_of_conduction_states_at_300_K_per_cm3": 3.1e+21, "conduction_bottom_at": "near k = (0.5, 0.28, 0)", "distance_to_the_next_conduction_band_eV": 0.0, "hole_mass_mₑ": 17, "hole_masses_by_direction_mₑ": {"at 2° from a": 7.9, "along b": 26, "at 2° from the normal to the ab plane": "over 50"}, "hole_density_of_states_mass_mₑ": 14, "effective_density_of_valence_states_at_300_K_per_cm3": 1.3e+21, "valence_top_at": "Γ", "distance_to_the_next_valence_band_eV": 0.0}, "ground_state": {"method": "r²SCAN+rVV10", "program": "dft", "energy_above_hull_meV_per_atom": 414, "magnetic_order": "none"}, "notes_on_the_results": {"notes": ["Electrons, whose edge lies at a point near k = (0.5, 0.28, 0): 34.5 mₑ along b, 150 along a and 2400 normal to the ab plane, with a harmonic mean of 83. Their density-of-states mass, with all bands and valleys, is 24.7 mₑ. At the edge's own wavevector, the next band lies 0.06 eV higher. Among the states within 0.1 eV of the edge, that vertical distance falls to zero.", "Holes, whose edge lies at Γ: 7.89 mₑ at 2° from a, 25.5 along b and 70 at 2° from the normal to the ab plane, with a harmonic mean of 16.6. Their density-of-states mass, with all bands and valleys, is 13.8 mₑ. At the edge's own wavevector, the next band lies 0.18 eV lower. Among the states within 0.1 eV of the edge, that vertical distance falls to zero.", "HSE06 puts the conduction bottom at zone-boundary point k = (0.5, 0, 0), so the electrons' masses may differ from these.", "The interpolation failed our checks on a uniform k-mesh of 96 points, so these masses are from one of 280, with any finer points near the band edges.", "A check of the slopes at some points suggests that the interpolation makes the electrons about 7% too light."], "on_the_method": {"known_error": "We have no test on crystals of molecules or on bands as narrow as its electrons' and holes', whose masses depend strongly on the functional, and whose real carriers often hop as small polarons."}}, "run_times": {"this_property": ["r²SCAN+rVV10 single point with band energies, 12 runs (52 atoms, 18 k-points): from 7 s (bands at 1 k-point) to 3.2 min (bands at 320 k-points) on 16 vCPUs, summing to 16 min.", "BoltzTraP2, band interpolation and Boltzmann transport, 2 runs (52 atoms, 6 bands): 3 s (213 irreducible k-points) and 7 s (727 irreducible k-points) on 4 vCPUs (AMD EPYC).", "Together these used 4.2 vCPU-hours."]}}